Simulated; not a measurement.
{"film": "silicon-rich hydrogenated amorphous silicon nitride (SiN:H) with 13% H", "guest": "Mo", "charge": "+1", "method": "Plane-wave PAW DFT in our DFT code, at Γ, in fixed periodic cells with one added atom of the guest. Many starts were proposed by a learned potential, and r²SCAN found every structure here, with a cutoff of 330 eV, coarse grids and a held total spin. Energies are single points at those structures, with a free spin and the program's search for lower electronic states, in r²SCAN, r²SCAN+rVV10 and PBEsol at 570 eV, and in HSE06 and DD-PBE0 at 510 eV. (The cutoffs are smooth, and the program's warnings quote their upper ends, 10% higher.) Another method may prefer another site, spin or path than r²SCAN's. DD-PBE0 is PBE0 with 1/ε∞ of exact exchange, here 0.25. A full shell with a wide gap was tested for a magnetic state only in r²SCAN. There is no spin–orbit coupling, and no thermal or zero-point term. A cell's highest filled and lowest empty Kohn–Sham levels are given where they lie at the guest, shifted for its images, which can put them outside the gap.", "cells": "The film is modelled by 5 periodic cells, with no surface, which were chosen from 12 for a low energy and a wide gap. Each was built from chosen groups, with no dangling bond, by Wooten, Winer and Weaire's bond switching on our own rough springs, at a chosen 2.6 g/cm³, so its chemistry is assumed, and a deposited film has more defects. The learned potential PET-MAD-S 1.6 then relaxed each, with or without a brief anneal, and kept whichever of 50 or more local disturbances lowered it, and r²SCAN+rVV10 relaxed it to zero stress. This record uses 2 of them.", "check_against_measurements": "This film and charge haven't been checked. In the method's main check, which it missed, singly charged ions' barriers in SiO₂ and As₂Se₃ were about a quarter too low. Six looser comparisons were from 56% too low to 31% too high, and four disputed or doubtful measurements were missed by factors of 2 to 9.", "known_errors": "Cells' barriers scatter by a median 21% of their mean. A missed chain leaves a barrier too high, and a missed site too low. Searched twice as hard from another seed, 11 barriers under 2.8 eV moved by a mean of 7% (37% at worst). Higher ones are usually too high: 11 moved by a mean of 12% (39% at worst), mostly downwards. The RPA, at r²SCAN's structures, differed from 113 full shells' barriers by a mean of 4%, and VASP's r²SCAN from 14 barriers by 1%. In cells four times as large, 9 barriers at charge +1 moved by a mean of 1.4%, and 3 other saddles weren't found again. Real films have rarer and deeper traps, and other defects, than a few small cells do.", "film_alone": {"atoms_in_a_cell": {"Si": 52, "N": 56, "H": 16}, "density_g_per_cm3": 2.63, "r²SCAN_permittivity_at_Γ_as_a_median_of_three_cells": {"static": 7.06, "optical": 4.07}, "gap_at_Γ_eV": {"r²SCAN": 2.62, "r²SCAN+rVV10": 2.59, "PBEsol": 2.21, "HSE06": 3.29, "DD-PBE0": 4.03}, "flaws_summed_over_these_cells": {"Si with 3 bonds": 2}}, "definitions": "A cell's barrier is the highest top on the lowest chain of hops found that takes the guest from its lowest site to a site at least 10 Å away, and counts from the lowest site. The search, in r²SCAN, pulled the guest from the low sites in many directions, ran elastic bands between some of them, converged the saddles that mattered, and relaxed to both sides of each. The other methods were run only at the first site and r²SCAN's one or two highest tops, so they can miss their own highest. It's that atom's own barrier, with no field and no other defect. The charge is the whole cell's, and the barrier has no correction for its images. The film's strain energy is that of its atoms as they stand, with the guest taken away, over the untouched film. Its lasting change compares the last site with the first, each emptied and relaxed. Two of the film's atoms count as bonded up to 0.33 Å over their covalent radii's sum, unless both are Si, Ge, B or P and they share two or more N, O or C neighbours. A bond is listed as broken or made only if their distance also changes by over 0.5 Å, and a metal's contacts with metals, Si or Ge aren't listed.", "this_charge's_mean_energy_over_the_stablest_at_mid-gap_eV": {"r²SCAN": 0.52, "HSE06": 0.4}, "mean_barrier_eV": {"r²SCAN": 3.22, "r²SCAN+rVV10": 3.21, "PBEsol": 3.4, "HSE06": 3.13, "DD-PBE0": 3.14}, "methods_spread_percent_of_r²SCAN's": 8, "methods_agree_on_the_cells'_order": true, "rates": {"about": "log₁₀ of the rate a second of such a move, from each method's mean barrier, with an assumed prefactor of 10¹³ a second, no field, and the film and the charge unchanged. An error of 0.2 eV is 1.5 powers of ten at 400 °C.", "100 °C": {"r²SCAN": -30.5, "r²SCAN+rVV10": -30.4, "PBEsol": -32.9, "HSE06": -29.3, "DD-PBE0": -29.4, "r²SCAN's_slowest_and_fastest_cells": [-36.1, -24.8]}, "400 °C": {"r²SCAN": -11.1, "r²SCAN+rVV10": -11.0, "PBEsol": -12.5, "HSE06": -10.4, "DD-PBE0": -10.5, "r²SCAN's_slowest_and_fastest_cells": [-14.2, -7.9]}}, "by_cell": {"cell 1": {"search": "9 paths that a learned potential proposed, 408 pulls (76 of them drawing together atoms of the film that had lost a bond) and 16 bands met 237 sites and 42 converged saddles, in 20,865 force calls, of which the last 4,567 gained little or nothing.", "barrier_eV": {"r²SCAN": 2.8, "r²SCAN+rVV10": 2.8, "PBEsol": 2.63, "HSE06": 2.73, "DD-PBE0": 2.74}, "r²SCAN": {"lowest_site": {"film's_bonds_changed": "none", "neighbours_Å": "H 1.83, N 2.37, Si 2.51, N 2.77", "cell's_moment_μB": 3.0, "guest's_Hirshfeld_moment_μB": 2.6, "highest_filled_level": {"over_the_film's_valence_edge_eV": -0.33, "share_on_the_guest": 0.62}, "lowest_empty_level": {"over_the_film's_valence_edge_eV": 1.3, "share_on_the_guest": 0.62}, "film's_strain_energy_eV": 1.31, "atoms_within_3.6_Å_of_the_guest_xyz": "H 0.22 -1.81 0.14; N -0.45 2.23 -0.66; Si 0.91 -1.47 1.67; Si 0.62 1.18 2.12; N -2.58 0.87 0.47; N -2.19 -0.69 -2.20; N -2.22 -1.48 1.73; Si -2.34 0.20 2.15; Si -2.04 2.50 0.12; N -0.87 0.70 3.04; Si 0.93 3.15 0.01; Si -3.25 -0.22 -0.77; N 0.65 2.93 1.70; N -0.54 1.18 -3.30; N 2.37 2.49 -0.87; Si -0.51 2.61 -2.39"}, "highest_top": {"distance_from_the_lowest_site_Å": 6.3, "film's_bonds_changed_since_then": "none", "neighbours_Å": "H 1.92, N 2.17, N 2.37, H 2.41", "cell's_moment_μB": 3.0, "guest's_Hirshfeld_moment_μB": 2.54, "highest_filled_level": {"over_the_film's_valence_edge_eV": 0.19, "share_on_the_guest": 0.55}, "lowest_empty_level": {"over_the_film's_valence_edge_eV": 1.56, "share_on_the_guest": 0.47}, "film's_strain_energy_eV": 1.22, "atoms_within_3.6_Å_of_the_guest_xyz": "H -0.79 -0.29 1.73; N -1.07 1.87 0.28; N 0.55 1.54 -1.72; Si -0.61 1.29 1.91; H 0.22 -2.20 0.95; N -0.71 -2.54 0.70; H 2.01 -0.23 1.96; Si 0.19 2.79 -0.51; Si -2.72 1.64 -0.37; Si -0.75 -2.95 -1.02; N -1.51 -1.89 -2.13; Si -0.91 1.40 -2.81; H 1.39 3.03 0.31; N 0.80 1.93 2.66; N -2.49 1.11 -2.04"}, "hops": [{"top_eV": 1.83, "neighbours_at_the_top_Å": "H 1.71, Si 2.44, N 2.59, N 2.63", "next_site_eV": 1.03, "neighbours_there_Å": "H 1.70, H 1.82, N 2.45, Si 2.48, N 2.53, N 2.58, Si 2.75", "guest_moves_Å": 3.0, "film's_largest_move_Å": 1.1, "lesser_sites_passed": 3}, {"top_eV": 1.61, "neighbours_at_the_top_Å": "H 1.69, H 1.71, N 2.34, Si 2.51, N 2.67, N 2.67", "next_site_eV": 0.49, "neighbours_there_Å": "H 1.71, H 2.05, N 2.26, Si 2.52, N 2.56", "guest_moves_Å": 1.6, "film's_largest_move_Å": 2.4}, {"top_eV": 1.79, "neighbours_at_the_top_Å": "H 1.84, H 1.98, N 2.23, N 2.42, Si 2.66, N 2.79", "next_site_eV": 0.5, "neighbours_there_Å": "H 1.71, H 2.05, N 2.27, Si 2.52, N 2.56", "guest_moves_Å": 0.0, "film's_largest_move_Å": 2.5, "lesser_sites_passed": 3}, {"top_eV": 2.4, "neighbours_at_the_top_Å": "H 2.17, N 2.20, Si 2.40, N 2.47, N 2.73", "next_site_eV": 1.18, "neighbours_there_Å": "H 1.69, N 2.20, N 2.43, Si 2.52, N 2.64", "guest_moves_Å": 2.9, "film's_largest_move_Å": 2.2, "lesser_sites_passed": 2}, {"top_eV": 2.8, "neighbours_at_the_top_Å": "H 1.92, N 2.17, N 2.37, H 2.41", "next_site_eV": 1.7, "neighbours_there_Å": "N 2.17, N 2.31, N 2.51, Si 2.60, N 2.67", "guest_moves_Å": 4.0, "film's_largest_move_Å": 1.9, "lesser_sites_passed": 3}, {"top_eV": 2.38, "top_is": "the highest point of a pull or a band, as no saddle converged", "neighbours_at_the_top_Å": "H 2.14, N 2.23, N 2.37, N 2.59", "next_site_eV": 1.3, "neighbours_there_Å": "H 1.69, N 2.28, Si 2.42, N 2.43, N 2.50, N 2.67", "guest_moves_Å": 4.6, "film's_largest_move_Å": 1.8, "lesser_sites_passed": 1}], "film's_bonds_changed_at_the_end": {"broken": {"Si–H": 1}}, "lasting_change_in_the_film_eV": 0.04}}, "cell 2": {"search": "11 paths that a learned potential proposed, 263 pulls (86 of them drawing together atoms of the film that had lost a bond) and 12 bands met 149 sites and 35 converged saddles, in 13,472 force calls, of which the last 7,341 gained little or nothing.", "barrier_eV": {"r²SCAN": 3.63, "r²SCAN+rVV10": 3.62, "PBEsol": 4.17, "HSE06": 3.54, "DD-PBE0": 3.54}, "r²SCAN": {"lowest_site": {"film's_bonds_changed": {"broken": {"Si–Si": 2, "Si–N": 1}}, "neighbours_Å": "H 1.87, H 1.87, N 2.12, Si 2.35, Si 2.40, Si 2.64", "cell's_moment_μB": 1.0, "guest's_Hirshfeld_moment_μB": 0.6, "lowest_empty_level": {"over_the_film's_valence_edge_eV": 0.42, "share_on_the_guest": 0.4}, "film's_strain_energy_eV": 3.72, "atoms_within_3.6_Å_of_the_guest_xyz": "H -0.96 0.20 -1.59; H -0.90 1.58 0.45; N 1.60 0.94 -1.02; Si -1.89 -0.97 -0.93; Si -0.08 1.42 1.87; Si -0.53 -1.43 1.79; Si 1.68 -1.55 0.73; Si 0.50 -2.19 -1.39; Si 2.21 2.09 0.12; Si 1.49 0.42 -2.67; N 1.35 2.32 1.69; N -1.29 -2.50 -1.47; N 0.65 -2.66 1.63; N 1.01 -1.28 -2.79"}, "highest_top": {"distance_from_the_lowest_site_Å": 5.4, "film's_bonds_changed_since_then": {"made": {"Si–Si": 2, "Si–N": 1}}, "neighbours_Å": "N 2.16, Si 2.33, Si 2.36", "cell's_moment_μB": 3.0, "guest's_Hirshfeld_moment_μB": 2.53, "highest_filled_level": {"over_the_film's_valence_edge_eV": 0.05, "share_on_the_guest": 0.63}, "lowest_empty_level": {"over_the_film's_valence_edge_eV": 1.29, "share_on_the_guest": 0.54}, "film's_strain_energy_eV": 0.89, "atoms_within_3.6_Å_of_the_guest_xyz": "N -0.11 -1.66 -1.38; Si -1.98 1.11 0.54; Si -1.80 -1.22 -0.92; H 0.39 -1.77 1.75; H 0.95 2.15 -1.13; N -1.66 0.66 2.21; N -0.40 0.68 -2.77; H 1.16 0.69 2.56; N -1.26 2.63 0.01; Si 0.27 -0.90 -2.90; Si -0.41 -3.00 1.35; N 1.72 2.80 -1.09"}, "hops": [{"top_eV": 2.44, "top_is": "the highest point of a pull or a band, as no saddle converged", "neighbours_at_the_top_Å": "H 1.76, H 1.89, Si 2.28, N 2.58, Si 2.81", "next_site_eV": 1.44, "neighbours_there_Å": "H 1.82, H 1.85, H 1.86, Si 2.34, N 2.41", "guest_moves_Å": 2.1, "film's_largest_move_Å": 0.8}, {"top_eV": 3.07, "neighbours_at_the_top_Å": "H 1.72, H 1.82, N 2.24, Si 2.61, Si 2.99", "next_site_eV": 1.99, "neighbours_there_Å": "H 1.71, H 1.73, N 2.24, N 2.41, Si 2.42, Si 2.60", "guest_moves_Å": 1.9, "film's_largest_move_Å": 1.0}, {"top_eV": 3.26, "neighbours_at_the_top_Å": "H 1.84, N 2.25, Si 2.47, N 2.70, N 2.77, Si 2.78", "next_site_eV": 2.68, "neighbours_there_Å": "H 1.91, N 2.29, N 2.32, Si 2.36, Si 2.48, Si 2.73", "guest_moves_Å": 2.7, "film's_largest_move_Å": 1.1, "lesser_sites_passed": 5}, {"top_eV": 3.63, "neighbours_at_the_top_Å": "N 2.16, Si 2.33, Si 2.36", "next_site_eV": 2.5, "neighbours_there_Å": "N 2.21, Si 2.27, N 2.32, N 2.38, Si 2.44, N 2.67", "guest_moves_Å": 2.1, "film's_largest_move_Å": 1.4, "lesser_sites_passed": 1}, {"top_eV": 3.26, "neighbours_at_the_top_Å": "N 2.13, N 2.15, N 2.23, N 2.35, Si 2.61, N 2.83", "next_site_eV": 1.42, "neighbours_there_Å": "N 1.99, Si 2.30, N 2.45, Si 2.64, N 2.70, Si 3.12", "guest_moves_Å": 4.3, "film's_largest_move_Å": 1.6, "lesser_sites_passed": 2}, {"top_eV": 3.09, "neighbours_at_the_top_Å": "H 1.92, Si 2.16, N 2.22, N 2.42, N 2.45, Si 2.50", "next_site_eV": 3.05, "neighbours_there_Å": "H 1.87, Si 2.17, N 2.21, N 2.35, Si 2.49, N 2.54", "guest_moves_Å": 1.2, "film's_largest_move_Å": 0.6}], "film's_bonds_changed_at_the_end": {"made": {"Si–Si": 2, "Si–N": 1}}, "lasting_change_in_the_film_eV": 0.0}}}, "doubts": ["Some of these results are doubtful; see the notes after them."], "notes_on_the_results": {"doubts": ["At the highest top in cell 2, the state in r²SCAN, r²SCAN+rVV10, PBEsol, HSE06 and DD-PBE0 has a moment of about 3 μB, but the structure was found with 1."]}, "run_times": ["further relaxations at one charge, in r²SCAN at the searches' cutoff, in our DFT code, 2 runs (125 atoms): 2,523 to 2,848 s each on 16 vCPUs (AMD EPYC 9755, Intel Xeon 6975P-C).", "a stretch of the search for hops, in r²SCAN at the searches' cutoff, in our DFT code, 5 runs (125 atoms): 2,472 to 10,009 s each on 16 vCPUs (AMD EPYC, Intel Xeon).", "searches for saddles and their ends with a learned potential, and not DFT, 4 runs (125 atoms): 388 to 634 s each on one shared H100.", "saddles from proposed paths, in r²SCAN at the searches' cutoff, in our DFT code, 2 runs (125 atoms): 4,861 to 20,485 s each on 16 vCPUs (Intel Xeon).", "a stretch of the search for hops, in r²SCAN at the searches' cutoff, in our DFT code, 2 runs (125 atoms): 1,988 to 2,567 s each on one H100.", "bands that could complete a lower chain, in r²SCAN at the searches' cutoff, in our DFT code, 2 runs (125 atoms): 26 to 99 s each on one H100.", "single points in r²SCAN, with the search for lower states, in our DFT code, 7 runs (124 to 125 atoms): 36 to 2,513 s each on 8 vCPUs (AMD EPYC, Intel Xeon).", "single points in r²SCAN, then r²SCAN+rVV10, then PBEsol, with the search for lower states, in our DFT code, 4 runs (125 atoms): 242 to 696 s each on 8 vCPUs (AMD EPYC, Intel Xeon).", "single points in HSE06, then DD-PBE0, with the search for lower states, in our DFT code, 4 runs (125 atoms): 26 to 42 s each on one H100.", "relaxations of the film with the guest taken out, in r²SCAN at the searches' cutoff, in our DFT code, 2 runs (124 atoms): 178 to 279 s each on 4 vCPUs (AMD EPYC)."]}